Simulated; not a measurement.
{"reaction": "[WO(O₂)₂(H₂O)₂] + H₂O₂ ⇌ [WO(H₂O₂)(O₂)₂(H₂O)] + H₂O", "what": "Exchange of hydroxide, oxide or water for H₂O₂, to give W(VI) with 3 × peroxide, at a net charge of 0", "ligand": {"name": "peroxide", "as_a_neutral_molecule": "H₂O₂", "SMILES_without_its_movable_protons,_and_with_its_donors_numbered": "[O-:1][O-:2]"}, "about": "An equilibrium in water at 25 °C and infinite dilution, of the sort that decides what wet etches, cleans and polishes dissolve and keep in solution. A complex here has one central atom, and is given in its lowest form found, with whatever number of bound waters that has. Ions and ligands are crossed to fill series, so many of these species would really precipitate, polymerise or react further, or form too slowly to be seen, and none of that is considered.", "series": ["Exchange of hydroxide, oxide or water for H₂O₂, to give M(VI) with 3 × peroxide, at a net charge of 0", "Exchange of hydroxide, oxide or water for L, with a charge of 0, to give W(VI) with 3 × L, at a net charge of 0", "Exchange of hydroxide, oxide or water for H₂O₂, to give W(VI) with n × peroxide, at a net charge of 0", "Exchange of hydroxide, oxide or water for H₂O₂, to give W(VI) with 3 × peroxide, at a net charge of q"], "method": {"solvent": "There are two models of the water, both inside a continuum. The fuller one gives each solute 12 explicit outer waters, beyond any that are bound to its centre. The other has no outer waters. The continuum has no hydrogen bonds, and hydrates small or highly charged ions too weakly, so without outer waters a reaction that neutralises charge is often too favourable by many powers of ten.", "structures": "The learned potential OrbMol-v2, with a cheap continuum and corrections from DFT, searched the number of bound waters, the donors, the protons' places, the shape and the conformation. The lowest forms were then relaxed in B3LYP-D4 by PySCF, in C-PCM water with SMD's radii, with def2-SVP on H to F, def2-TZVP on heavier atoms (less the main groups' f functions), and diffuse functions on N, chalcogens and halogens. They were ranked by their free energy in ωB97M-V, the main method, less 8 kJ/mol for each bound water, which is our estimate of its gain from outer waters. The lowest was given outer waters, as were any close second and any likely form with one or two more bound waters, which may last only among outer ones. The lowest of those was then taken, by that method and the potential's vibrations, or by DFT's own where those were in doubt. It's used in every method. The model with no outer waters uses the form from which that cluster was begun, which needn't be its own lowest. Except under its clusters, a species is described below as it is with no outer waters.", "outer_waters": "The learned potential searched about 250 arrangements of the outer waters on that form, and B3LYP-D4 relaxed the whole of the likeliest cluster in which the solute keeps its protons and ligands. Its vibrations are from one-sided differences of DFT's forces, less the potential's estimate of their anharmonic error. A solute X has the chemical potential of X(H₂O)₁₂, less that of (H₂O)₁₂ at a twelfth of the liquid's concentration. One minimum so stands for the liquid's many arrangements. Bound waters may come off as it relaxes, which leaves more than 12 outer ones, and those further ones are subtracted at water's own chemical potential. The solute's conformation isn't searched again among the waters, so it may keep an inner hydrogen bond that they would really open. A free ligand, or an ion with only water's ligands, usually has the mean of two or three independent searches. Any CCSD(T) value with outer waters is ωB97M-V's, plus what CCSD(T) changes in the reaction without them, in which each proton is for this counted as H₃O⁺ less H₂O. There is none if a species has another form among the waters.", "free_energies": "All methods share the terms for nuclear motion: a rigid rotor with B3LYP-D4's unscaled harmonic vibrations, from differences of its forces, with Grimme's free-rotor entropy for modes under about 100 cm⁻¹. Small imaginary wavenumbers, which waters' nearly free turns often give, count as real. The terms include the spin's multiplicity and the symmetry number, which for a complex and its clusters is that of its donors on the nearest ideal polyhedron, halved if it's chiral and its ligand isn't. A linear complex has the whole molecule's, if that is larger. Other forms, conformers and orbital degeneracy aren't counted. Solutes are at 1 mol/L, and water is the pure liquid.", "stand_ins": "So it searched again, with a closed-shell element standing in for the centre, for the outer waters of [WO(O₂)₂(H₂O)₂], and for the outer waters of [WO(H₂O₂)(O₂)₂(H₂O)]. DFT relaxed both results with the real element, and the second was taken if it was clearly lower or a new form.", "further_searches": "DFT also relaxed a form of [WO(H₂O₂)(O₂)₂(H₂O)] that was taken from a like ion or from a second search, and compared it with outer waters.", "energies": "Final energies are single points by PySCF, in the def2-TZVPD basis with density fitting, in SMD's continuum of water at 25 °C, with SMD18's radii for Br and I and at least 2 Å for each metal. Elements past Kr have def2's scalar-relativistic core potentials, and there is no other relativity, no spin–orbit coupling and no counterpoise correction. The second continuum is C-PCM, with 1.2 times the van der Waals radii (1.32 Å for H, and at least 2.4 Å for metals) and no surface tensions. The values in a vacuum are on the same structures. There most ions with two or more negative charges don't bind their last electrons, which only the basis holds in. ", "water": "With outer waters, a water molecule's chemical potential is the step from (H₂O)₁₂ to (H₂O)₁₃, by the means of about 16 searches of each. Without them, it's that of one molecule in the continuum, at 55.34 mol/L.", "properties": "Charges, spins and Wiberg's bond orders are of ωB97M-V's orbitals in SMD, in intrinsic atomic orbitals that are built on the free atoms' Hartree–Fock orbitals. The frontier levels are that calculation's too, where the lowest empty one is often a diffuse state, and the dipole is about the centre of mass.", "tests": "Of 464 species that were searched again with twice the starts, 13 came out over 14 kJ/mol lower with outer waters, which is 2.5 powers of ten in a constant, and 13 as much higher. The largest fall was 25 kJ/mol. Of 925 searches of outer waters on ions that had several, 1 ended over 25 kJ/mol above their middle one, or the lower of two. Such a stray is left out, but wouldn't be noticed in a complex with a ligand, which nearly always has only one. In 189 reactions with no outer waters, ωB97M-V/def2-QZVPPD was 2.9 kJ/mol from the main method on average (4.2% of their free energies' mean size). In 189 reactions with no outer waters, ωB97M-V by Psi4 was 0.9 kJ/mol from the main method on average (1.3% of their free energies' mean size).", "runs": "The runs below include those on rival forms, whose warnings needn't apply to the forms that are used."}, "doubts": ["Some of these results are doubtful; see the notes after them."], "results": [{"model": "with 12 outer waters", "equation": "[WO(O₂)₂(H₂O)₂] + H₂O₂ ⇌ [WO(H₂O₂)(O₂)₂(H₂O)] + H₂O", "known_error": "We found too few measured constants of this sort to check it. As a rough guide, this is the check of our binding constants. Against 553 binding constants that were measured, or follow from measured constants, ωB97M-V's values with 12 outer waters were 2.5 powers of ten off on average (50% of their mean size), with a mean error of +1.8.", "scatter": "Independent searches of one solute's outer waters scatter by about 6 kJ/mol, which here is a standard deviation of about 1.5 in the value.", "log₁₀ K of exchange": {"ωB97M-V": -3.1, "PBE0-D3(BJ)": -2.5, "r²SCAN-D4": -2.5}, "agreement": "The 3 methods agree in sign, and span 0.6, or 19% of ωB97M-V's value. They share the structures and the model of the water, whose errors aren't in that spread."}, {"model": "with no outer waters", "equation": "[WO(O₂)₂(H₂O)₂] + H₂O₂ ⇌ [WO(H₂O₂)(O₂)₂(H₂O)] + H₂O", "known_error": "We found too few measured constants of this sort to check it. As a rough guide, this is the check of our binding constants. Against 553 binding constants that were measured, or follow from measured constants, ωB97M-V's values with no outer waters were 9.3 powers of ten off on average (185% of their mean size), with a mean error of +9.3.", "log₁₀ K of exchange": {"ωB97M-V": -4.0, "PBE0-D3(BJ)": -3.5, "r²SCAN-D4": -3.5, "LC-ωPBE-D3(BJ)": -4.2}, "agreement": "The 4 methods agree in sign, and span 0.7, or 18% of ωB97M-V's value. They share the structures and the model of the water, whose errors aren't in that spread.", "in_another_continuum": {"ωB97M-V in C-PCM": -4.5}}], "free_energy's_parts_kJ_per_mol": {"ωB97M-V energy in a vacuum": -30.8, "ωB97M-V SMD solvation": 35.0, "B3LYP-D4 nuclear motion, with spin and symmetry": 18.9, "total with no outer waters": 23.1, "ωB97M-V change to the model with outer waters": -5.6, "total with 12 outer waters": 17.5}, "species": [{"species": "[WO(O₂)₂(H₂O)₂]", "spin": "singlet", "coordination_number": 7, "shape": "distorted pentagonal bipyramidal", "opposite_each_other": ["H₂O and O", "O of O₂ and O of O₂"], "bonds_to_the_centre": [{"donor": "O of O₂", "B3LYP-D4_lengths_Å": [1.935, 1.936, 1.964, 1.965], "ωB97M-V_bond_orders": [0.75, 0.75, 0.69, 0.68]}, {"donor": "O", "B3LYP-D4_lengths_Å": [1.712], "ωB97M-V_bond_orders": [1.79]}, {"donor": "H₂O", "B3LYP-D4_lengths_Å": [2.154, 2.333], "ωB97M-V_bond_orders": [0.35, 0.21]}], "ωB97M-V_charges_e": {"W": 2.06, "O₂, on average": -0.91, "H₂O, on average": 0.2, "O": -0.63}, "most_positive_proton": {"on": "O", "ωB97M-V_charge_e": 0.463, "B3LYP-D4_bond_length_Å": 0.975}, "ωB97M-V_levels_eV": {"highest filled": -9.865, "lowest empty": 0.447}, "ωB97M-V_dipole_D": 13.81, "ωB97M-V_SMD_solvation_energy_kJ_per_mol": -189.1, "B3LYP-D4_zero_point_energy_kJ_per_mol": 170.1, "symmetry_number": 1, "searched": {"relaxations by the learned potential": 528, "constitutions ranked by DFT": 64, "forms that DFT began to relax": 10}, "other_forms": [{"form": "[WO(HO₂)(O₂)(OH)(H₂O)₂]", "spin": "singlet", "shape": "pentagonal bipyramidal", "donors": {"O of HO₂": 1, "O of O₂": 2, "OH": 1, "H₂O": 2, "O": 1}, "the_ligands'_movable_protons_are_on": {"O": 1}, "free_energy_above_it_with_no_outer_waters_kJ_per_mol": {"ωB97M-V": 25.7, "PBE0-D3(BJ)": 25.5, "r²SCAN-D4": 23.2, "LC-ωPBE-D3(BJ)": 26.5}}, {"form": "[WO(O₂)₂(H₂O)]", "spin": "singlet", "shape": "pentagonal pyramidal", "donors": {"O of O₂": 4, "O": 1, "H₂O": 1}, "free_energy_above_it_with_no_outer_waters_kJ_per_mol": {"ωB97M-V": 15.1, "PBE0-D3(BJ)": 7.6, "r²SCAN-D4": 15.9, "LC-ωPBE-D3(BJ)": 10.7}}], "its_clusters_with_outer_waters": [{"hydrogen_bonds_given_to_the_outer_waters": 4, "hydrogen_bonds_taken_from_them": 4, "ωB97M-V_charge_on_them_e": 0.23, "B3LYP-D4_bonds_to_the_centre_Å": {"O of O₂": [1.936, 1.941, 1.963, 1.974], "O": [1.727], "H₂O": [2.113, 2.278]}, "ωB97M-V_chemical_potential_less_that_with_no_outer_waters_kJ_per_mol": -11.8}]}, {"species": "H₂O₂", "spin": "singlet", "the_ligands'_movable_protons_are_on": {"O": 2}, "most_positive_proton": {"on": "O", "ωB97M-V_charge_e": 0.427, "B3LYP-D4_bond_length_Å": 0.975}, "ωB97M-V_most_negative_donor's_charge_e": -0.43, "ωB97M-V_levels_eV": {"highest filled": -11.226, "lowest empty": 1.436}, "ωB97M-V_dipole_D": 2.77, "ωB97M-V_SMD_solvation_energy_kJ_per_mol": -37.8, "B3LYP-D4_zero_point_energy_kJ_per_mol": 68.7, "symmetry_number": 2, "searched": {"relaxations by the learned potential": 88, "constitutions ranked by DFT": 1, "forms that DFT began to relax": 1}, "its_clusters_with_outer_waters": [{"hydrogen_bonds_given_to_the_outer_waters": 2, "hydrogen_bonds_taken_from_them": 3, "ωB97M-V_charge_on_them_e": 0.06, "ωB97M-V_chemical_potential_less_that_with_no_outer_waters_kJ_per_mol": 17.4}, {"hydrogen_bonds_given_to_the_outer_waters": 2, "hydrogen_bonds_taken_from_them": 3, "ωB97M-V_charge_on_them_e": 0.05, "ωB97M-V_chemical_potential_less_that_with_no_outer_waters_kJ_per_mol": 14.0}, {"hydrogen_bonds_given_to_the_outer_waters": 2, "hydrogen_bonds_taken_from_them": 3, "ωB97M-V_charge_on_them_e": 0.04, "ωB97M-V_chemical_potential_less_that_with_no_outer_waters_kJ_per_mol": 11.1}]}, {"species": "[WO(H₂O₂)(O₂)₂(H₂O)]", "spin": "singlet", "coordination_number": 7, "shape": "irregular, and nearest to pentagonal bipyramidal", "opposite_each_other": ["O and OH of H₂O₂", "O of O₂ and O of O₂"], "bonds_to_the_centre": [{"donor": "O of O₂", "B3LYP-D4_lengths_Å": [1.937, 1.937, 1.956, 1.957], "ωB97M-V_bond_orders": [0.74, 0.74, 0.7, 0.7]}, {"donor": "OH of H₂O₂", "B3LYP-D4_lengths_Å": [2.555], "ωB97M-V_bond_orders": [0.12]}, {"donor": "O", "B3LYP-D4_lengths_Å": [1.707], "ωB97M-V_bond_orders": [1.81]}, {"donor": "H₂O", "B3LYP-D4_lengths_Å": [2.123], "ωB97M-V_bond_orders": [0.39]}], "ωB97M-V_charges_e": {"W": 2.06, "H₂O₂": 0.15, "O₂, on average": -0.9, "H₂O": 0.21, "O": -0.62}, "the_ligands'_movable_protons_are_on": {"O": 1, "O, bound to the centre": 1}, "most_positive_proton": {"on": "O", "ωB97M-V_charge_e": 0.461, "B3LYP-D4_bond_length_Å": 0.976}, "ωB97M-V_levels_eV": {"highest filled": -9.944, "lowest empty": 0.535}, "ωB97M-V_dipole_D": 11.84, "ωB97M-V_SMD_solvation_energy_kJ_per_mol": -161.2, "B3LYP-D4_zero_point_energy_kJ_per_mol": 184.3, "symmetry_number": 1, "searched": {"relaxations by the learned potential": 660, "constitutions ranked by DFT": 78, "forms that DFT began to relax": 19}, "other_forms": [{"form": "[WO(HO₂)(H₂O₂)(O₂)(OH)]", "spin": "singlet", "shape": "pentagonal bipyramidal", "donors": {"OH of H₂O₂": 1, "OH of HO₂": 1, "O of HO₂": 1, "O of O₂": 2, "O": 1, "OH": 1}, "the_ligands'_movable_protons_are_on": {"O, bound to the centre": 2, "O": 1}, "free_energy_above_it_with_no_outer_waters_kJ_per_mol": {"ωB97M-V": 8.9, "PBE0-D3(BJ)": 9.2, "r²SCAN-D4": 8.5, "LC-ωPBE-D3(BJ)": 9.2}}, {"form": "[WO(HO₂)₂(O₂)(H₂O)]", "spin": "singlet", "shape": "pentagonal bipyramidal", "donors": {"OH of HO₂": 1, "O of HO₂": 2, "O of O₂": 2, "H₂O": 1, "O": 1}, "the_ligands'_movable_protons_are_on": {"O, bound to the centre": 1, "O": 1}, "free_energy_above_it_with_no_outer_waters_kJ_per_mol": {"ωB97M-V": 10.3, "PBE0-D3(BJ)": 12.5, "r²SCAN-D4": 6.2, "LC-ωPBE-D3(BJ)": 13.1}}, {"form": "[WO(H₂O₂)(O₂)₂(H₂O)]", "spin": "singlet", "shape": "pentagonal bipyramidal", "donors": {"O of O₂": 4, "OH of H₂O₂": 1, "O": 1, "H₂O": 1}, "the_ligands'_movable_protons_are_on": {"O": 1, "O, bound to the centre": 1}, "free_energy_above_it_with_no_outer_waters_kJ_per_mol": {"ωB97M-V": 14.3, "PBE0-D3(BJ)": 17.8, "r²SCAN-D4": 15.5, "LC-ωPBE-D3(BJ)": 15.9}}], "B3LYP-D4_harmonic_wavenumbers_cm⁻¹": "58 117 141 155 198 203 225 238 249 278 295 300 322 414 458 518 558 567 580 646 732 902 919 962 978 994 1328 1433 1626 3304 3686 3702 3724", "B3LYP-D4_atoms_Å": "W 0.000 0.000 0.000; O 2.817 -1.503 -1.042; O 1.686 -1.903 -0.253; O -0.479 -0.919 -1.660; O -1.171 -1.465 -0.484; O 0.030 -0.647 1.826; O 1.179 0.231 1.543; O 1.554 0.821 -1.191; O -1.003 1.381 0.035; H 2.793 -2.147 -1.777; H 2.098 -2.142 0.601; H 2.249 0.133 -1.378; H 2.008 1.605 -0.828", "forms_compared_with_outer_waters": {"about": "Each is from its own search, and as DFT left it. Their free energies are by ωB97M-V and B3LYP-D4's vibrations, since the learned potential's were in doubt here.", "forms": [{"form": "[WO(H₂O₂)(O₂)₂(H₂O)]", "spin": "singlet", "shape": "pentagonal bipyramidal", "donors": {"OH of H₂O₂": 1, "O of O₂": 4, "H₂O": 1, "O": 1}, "the_ligands'_movable_protons_are_on": {"O": 1, "O, bound to the centre": 1}, "free_energy_kJ_per_mol": 0}, {"form": "[WO(HO₂)(H₂O₂)(O₂)(OH)]", "spin": "singlet", "shape": "pentagonal bipyramidal", "donors": {"OH of H₂O₂": 1, "OH of HO₂": 1, "O of HO₂": 1, "O of O₂": 2, "O": 1, "OH": 1}, "the_ligands'_movable_protons_are_on": {"O, bound to the centre": 2, "O": 1}, "free_energy_kJ_per_mol": 8}, {"form": "[WO(HO₂)₂(O₂)(H₂O)]", "spin": "singlet", "shape": "pentagonal bipyramidal", "donors": {"OH of HO₂": 1, "O of HO₂": 2, "O of O₂": 2, "H₂O": 1, "O": 1}, "the_ligands'_movable_protons_are_on": {"O, bound to the centre": 1, "O": 1}, "free_energy_kJ_per_mol": 13}]}, "its_clusters_with_outer_waters": [{"hydrogen_bonds_given_to_the_outer_waters": 3, "hydrogen_bonds_taken_from_them": 3, "ωB97M-V_charge_on_them_e": 0.31, "B3LYP-D4_bonds_to_the_centre_Å": {"O of O₂": [1.939, 1.942, 1.964, 1.978], "OH of H₂O₂": [2.407], "O": [1.713], "H₂O": [2.088]}, "ωB97M-V_chemical_potential_less_that_with_no_outer_waters_kJ_per_mol": -12.3}], "the_first_cluster's_B3LYP-D4_atoms_Å": "W 0.000 0.000 0.000; O 1.058 -2.087 -2.259; O 0.776 -2.113 -0.852; O -1.640 -0.848 -0.671; O -1.362 -1.165 0.738; O 1.189 -0.496 1.453; O 1.937 0.153 0.367; O 0.419 0.381 -2.009; O -0.534 1.576 0.405; H 0.312 -2.684 -2.662; H 1.600 -2.586 -0.425; H 0.708 -0.494 -2.416; H 1.185 1.064 -2.190; O 4.256 -1.668 1.780; H 4.959 -1.641 1.088; H 3.803 -0.814 1.702; O -2.538 -1.844 -4.375; H -2.566 -1.807 -5.343; H -2.346 -0.917 -4.087; O 4.733 -4.043 -1.427; H 4.311 -3.778 -2.274; H 5.276 -3.269 -1.153; O 5.917 -1.722 -0.423; H 5.329 -1.100 -0.907; H 6.835 -1.374 -0.511; O -2.036 0.705 -3.461; H -1.182 0.703 -2.984; H -1.926 1.355 -4.171; O 2.397 1.908 -2.393; H 2.524 2.156 -3.323; H 3.087 1.227 -2.198; O -0.695 -3.568 -3.338; H -1.350 -2.970 -3.780; H -0.150 -3.979 -4.051; O 3.851 -0.282 -1.591; H 3.565 -0.944 -2.241; H 3.222 -0.388 -0.845; O 1.175 -4.670 -5.049; H 1.153 -4.372 -5.971; H 1.946 -4.206 -4.649; O 2.680 -3.347 0.263; H 3.173 -2.744 0.873; H 3.376 -3.672 -0.364; O 3.173 -3.280 -3.632; H 3.563 -2.577 -4.177; H 2.506 -2.825 -3.071; O 8.533 -0.828 -0.597; H 8.939 -1.015 -1.459; H 8.612 0.135 -0.498"}], "notes_on_the_results": {"doubts": ["[WO(H₂O₂)(O₂)₂(H₂O)]: Other clusters with outer waters were dropped as DFT relaxed them (in 1 attempt, a hydroxide or hydronium ion split off), so any that lasted may be untypical."]}, "run_times": ["a search by a learned potential (OrbMol-v2, with a cheap continuum), with single points by B3LYP-D4 in C-PCM water in PySCF, 3 runs (3 to 18 atoms): 18 to 181 s each on 8 vCPUs (AMD EPYC, Intel Xeon).", "relaxation of the likeliest forms by B3LYP-D4 in C-PCM water, in PySCF, 6 runs (9 to 16 atoms): 79 to 447 s each on 8 vCPUs (AMD EPYC).", "a search by a learned potential (OrbMol-v2, with a cheap continuum), with single points and forces by B3LYP-D4 in C-PCM water in PySCF, 2 runs (18 atoms): 316 to 557 s each on 8 vCPUs (Intel Xeon).", "relaxation of the likeliest forms by B3LYP-D4 in C-PCM water, in PySCF, 2 runs (3 to 4 atoms): 17 to 22 s each on 4 vCPUs (AMD EPYC).", "vibrations by B3LYP-D4 in C-PCM water, in PySCF, 4 runs (3 to 9 atoms): 5 to 197 s each on 4 vCPUs (AMD EPYC).", "def2-TZVPD single points in PySCF, in four functionals in SMD water, and in ωB97M-V also in C-PCM and a vacuum, 18 runs (3 to 16 atoms): 11 to 657 s each on 4 vCPUs (AMD EPYC, Intel Xeon).", "vibrations by B3LYP-D4 in C-PCM water, in PySCF, 6 runs (12 to 15 atoms): 143 to 216 s each on 16 vCPUs (AMD EPYC).", "a search of outer waters by a learned potential (OrbMol-v2, with a cheap continuum), 7 runs (40 to 49 atoms): 516 to 998 s each on 32 vCPUs (AMD EPYC, Intel Xeon).", "relaxation with outer waters by B3LYP-D4 in C-PCM water, in PySCF, 11 runs (40 to 49 atoms): 251 to 2,208 s each on 16 vCPUs (AMD EPYC, Intel Xeon).", "a search of outer waters by a learned potential (OrbMol-v2, with a cheap continuum), with a closed-shell stand-in for the centre, 4 runs (48 to 49 atoms): 639 to 1,918 s each on 32 vCPUs (AMD EPYC, Intel Xeon).", "vibrations with outer waters by B3LYP-D4 in C-PCM water, in PySCF, 11 runs (40 to 49 atoms): 796 to 2,927 s each on 32 vCPUs (AMD EPYC, Intel Xeon).", "def2-TZVPD single points in PySCF, in three functionals in SMD water, 4 runs (48 to 49 atoms): 1,126 to 1,361 s each on 16 vCPUs (AMD EPYC, Intel Xeon).", "def2-TZVPD single points in PySCF, in three functionals in SMD water, 3 runs (40 atoms): 822 to 1,223 s each on 8 vCPUs (AMD EPYC).", "a search by a learned potential (OrbMol-v2, with a cheap continuum), with single points by B3LYP-D4 in C-PCM water in PySCF (19 atoms): 174 s on 16 vCPUs (AMD EPYC).", "a search by a learned potential (OrbMol-v2, with a cheap continuum), with single points and forces by B3LYP-D4 in C-PCM water in PySCF, 2 runs (19 atoms): 380 to 419 s each on 16 vCPUs (AMD EPYC).", "relaxation of the likeliest forms by B3LYP-D4 in C-PCM water, in PySCF (13 atoms): 28 s on 16 vCPUs (AMD EPYC)."]}